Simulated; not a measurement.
{"formula": "Na4NpS5", "space_group": "I4/m", "property": "Mössbauer parameters", "of": {"nucleus": "237Np"}, "method": {"name": "r²SCAN", "program": "dft", "known_error": "In our tests its isomer shifts missed 6 measured ones by 6 mm/s on average, of a range of 92."}, "notes": ["The parameters are for atoms at rest. They are calculated with harder PAW data than usual. Velocities are for the γ ray of 59.54 keV. The coupling is eQVzz, for the ground level's tabulated quadrupole moment Q of +3886 mb (Stone, IAEA, INDC(NDS)-0833, 2021).", "The isomer shift is against NpAl₂, from the density at the nucleus by a straight line that is fitted to the measured shifts of 6 sites. So few sites, of which only one is in a metal, make the known error itself unsure. The one of Np(VI) was missed by 16 mm/s when it was left out of the fit. We haven't compared this nucleus's calculated couplings with measured ones.", "Spin–orbit coupling is left out, which can move the gradients at and beside Np. In our tests it moved some heavy elements' by next to nothing, and Bi's in Bi₂Se₃ by over half.", "The gradients are those of the magnetic state, whose order, uneven filling of the orbitals or slight distortion can give a site a gradient or an asymmetry that the structure's symmetry forbids.", "The remaining notes are on the crystal's structure and ground state.", "A partly filled 5f shell has several states in r²SCAN, and a calculation can end in one that is up to 0.1 eV per atom above the lowest, with another gap and another ranking of the magnetic orders.", "The ground state's moments on neptunium are the spins alone, without the orbital moments that spin–orbit coupling brings. The real moments on neptunium, and their order, may be quite different, or they may vanish.", "r²SCAN puts the filled 5f levels of neptunium too high and the empty ones too low, so the real gap may be much wider than r²SCAN's.", "With spin–orbit coupling a gap in r²SCAN is usually too narrow, so it needn't be nearer the real one than the gap without.", "r²SCAN can choose the wrong magnetic order, or give one to a crystal that really has none."], "structure": {"cell": {"a": 8.967, "c": 5.512}, "sites": [["Na", "8h", 0.2004, 0.3989, 0], ["Np", "2a", 0, 0, 0], ["S", "2b", 0, 0, 0.5], ["S", "8h", 0.0825, 0.7329, 0]], "relaxed_in": "r²SCAN", "starting_structure": "a calculated one from the Alexandria database"}, "values": {"sites": {"Np": {"isomer_shift_mm_per_s": -32, "quadrupole_coupling_mm_per_s": null}}}, "ground_state": {"method": "r²SCAN", "program": "dft", "energy_above_hull_meV_per_atom": 73, "magnetic_order": "antiferromagnetic"}, "notes_on_the_results": {"notes": ["At Np the calculation gives a quadrupole coupling eQVzz of +45.96 mm/s, from Vzz = +23.5 along c (towards a neighbouring S) and η = 0.01, with Vzz in 10²¹ V/m².", "No quadrupole coupling is given as a value, since the f shell may be partly filled, and this calculation can't be relied on for which of its orbitals are filled.", "No hyperfine field is given, since at Np it usually comes mostly from the 5f electrons' orbital moment, which needs spin–orbit coupling."]}, "run_times": {"this_property": ["r²SCAN single point with electric field gradients (20 atoms, 128 k-points, spin-polarised, 800 eV cutoff): 2.2 min on 16 vCPUs (Intel Xeon)."]}}